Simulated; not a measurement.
{"formula": "Ti2ZnSb3", "space_group": "P-4m2", "property": "relaxed structure and formation energy", "method": {"name": "r²SCAN", "program": "dft", "known_error": "On compounds other than oxides and halides in our tests, it missed measured formation enthalpies by 0.06 eV per atom and volumes by 1.6% on average. Its competing phases and elements may have used any of our builds. Put on one zero, their energies agreed within 0.13 meV per atom in nine of ten, but about one magnetic run in fifty ended in another state."}, "notes": ["A learned potential took the relaxation's first steps, and DFT finished it. No distortion of lower symmetry was looked for, except any that an order of spins or orbitals brings, so the crystal may be unstable against one.", "The values with spin–orbit coupling rest on a further run, with no atom moved and the spins started along c. All the others leave it out.", "The hull is built from a list of measured and predicted phases of these elements, in the same method. Most of those were relaxed by a learned potential and then loosely by DFT, which in a few left the potential's cell as it was.", "In our tests the cohesive energies of 22 transition metals missed by 0.4 eV per atom on average, and a compound carries its elements' errors in proportion.", "The states at the Fermi level are averaged over about 0.1 eV.", "A label such as Sb1 counts that element's sites, in the structure's order.", "The formation energy is relative to ω-Ti (lower in r²SCAN than its usual form), hcp Zn and rhombohedral Sb.", "Our list of phases has no other structure of this formula, so none was compared."], "caution": "Some of these results are doubtful; see the notes after them.", "values": {"formation_energy_eV_per_atom": -0.372, "energy_above_hull_meV_per_atom": 41, "cohesive_energy_eV_per_atom": 3.45, "band_gap_eV": 0.0, "states_at_fermi_level_per_eV_per_atom": 0.55, "unenhanced_sommerfeld_coefficient_mJ_per_K2_per_mol_of_atoms": 1.31, "density_g_per_cm3": 7.21, "volume_Å3_per_atom": 20.21, "magnetic_order": "antiferromagnetic", "kind_of_order_is_decided_in_this_method": false, "net_moment_μB_per_formula_unit": 0.0, "formation_energy_with_spin_orbit_eV_per_atom": -0.371, "band_gap_with_spin_orbit_eV": 0.0, "states_at_fermi_level_with_spin_orbit_per_eV_per_atom": 0.57, "dimensions_of_bonding": 3, "is_polar": false, "nearest_neighbours_Å": {"Zn–Sb": 2.71, "Ti–Sb": 2.86}, "neighbours": {"Ti": "7 Sb (4 at 2.86, 2 at 2.90 and 1 at 2.99 Å) and 2 Zn at 2.90 Å", "Zn": "4 Sb at 2.71 Å and 4 Ti at 2.90 Å", "Sb1": "4 Zn at 2.71 Å and 4 Ti at 2.90 Å", "Sb2": "5 Ti (4 at 2.86 and 1 at 2.99 Å) and 4 Sb at 3.40 Å"}, "shortest_distances_of_other_pairs_Å": {"Ti–Ti": 3.83, "Zn–Zn": 3.83}, "lowest_mixture_of_other_formulas": [{"formula": "TiSb2", "space_group": "I4/mcm", "share_of_atoms": 0.5, "formation_energy_eV_per_atom": -0.417, "structure_is_from": "the Materials Project"}, {"formula": "TiZnSb", "space_group": "P4/nmm", "share_of_atoms": 0.5, "formation_energy_eV_per_atom": -0.408, "structure_is_by_analogy": true}], "energy_above_that_mixture_meV_per_atom": 41}, "structure": {"cell": {"a": 3.826, "c": 8.281}, "sites": [["Ti", "2g", 0, 0.5, 0.2637], ["Zn", "1a", 0, 0, 0], ["Sb", "1b", 0.5, 0.5, 0], ["Sb", "2g", 0, 0.5, 0.6248]], "relaxed_in": "r²SCAN", "before_relaxation": {"source": "a calculated one, made by putting other elements into a structure from the Materials Project or the Crystallography Open Database and relaxing it with the learned potential PET-OMat", "space_group": "P-4m2", "cell": {"a": 3.844, "c": 8.289}, "sites": [["Ti", "2g", 0, 0.5, 0.2623], ["Zn", "1a", 0, 0, 0], ["Sb", "1b", 0.5, 0.5, 0], ["Sb", "2g", 0, 0.5, 0.6216]]}}, "notes_on_the_results": {"notes": ["The magnetic order is undecided, since the lowest states are too close to rank with confidence. DFT often gives a metal weak moments that the real one lacks, so this one's may not be real."]}, "run_times": {"relaxation_and_ground_state": ["The learned potential PET-MAD, first guess at the structure, which DFT may not use (6 atoms): 13 s on 4 vCPUs (AMD EPYC).", "r²SCAN single point, 14 runs: from 8 s (6 atoms, 294 k-points, light settings) to 36 s (6 atoms, 768 k-points, spin-polarised) on 4 vCPUs (AMD EPYC), summing to 5.4 min.", "r²SCAN single point, 5 runs (spin-polarised): from 14 s (12 atoms, 192 k-points, light settings) to 44 s (12 atoms, 384 k-points) on 16 vCPUs (AMD EPYC), summing to 1.8 min.", "r²SCAN relaxation, 3 runs: from 11 s (6 atoms, 294 k-points, spin-polarised, 4 steps) to 60 s (12 atoms, 384 k-points, spin-polarised, 5 steps) on 16 vCPUs (AMD EPYC), summing to 83 s.", "r²SCAN single point with band energies (12 atoms, 384 k-points, bands at 166 k-points, spin-polarised): 52 s on 16 vCPUs (AMD EPYC).", "r²SCAN single point with density of states (12 atoms, 72 k-points, 576-point k-mesh for the density of states, spin-polarised): 27 s on 16 vCPUs (AMD EPYC).", "r²SCAN+SOC single point with density of states (12 atoms, 72 k-points, 576-point k-mesh for the density of states): 73 s on 16 vCPUs (AMD EPYC).", "Together these used 1.9 vCPU-hours."]}}